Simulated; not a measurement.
{"formula": "NiCoCrO4", "space_group": "P4_122", "property": "orbital make-up of the electronic states", "method": {"name": "r²SCAN+U (U = 2.4 eV on Ni, 2.3 eV on Co and 1 eV on Cr), with Löwdin's projections of the states", "program": "our DFT code", "known_error": "In our tests on eleven compounds of Cr to Ni, VASP's U, which acts on other orbitals than our DFT code's, gave the d states 1 to 9 points more of the valence edge, in one made the lowest empty state another band's, and moved the d states' centre up by up to 0.4 eV and the anion's p down by up to 0.6 in the five where those were compared, while another choice of orbitals often changes a share by 10 to 60% of itself."}, "notes": ["Our DFT code projects the states on free atoms' orbitals, made orthogonal by Löwdin's method, and our own script averages over energy, so counts and shares are approximate.", "A shell's centre is the mean energy of the middle 80% of its filled states, over all its element's atoms, and its marks are the means around their 10% and 90% points. Its count includes its share of the bonds, so a formally empty shell has one too.", "What a shell has below the lowest energy that is counted, as in the 2s bands of N, O and F, is left out, so its count can be short.", "Energies are from the valence-band top, and states are counted down to −12 eV. A shell may have gaps between its marks, so its centre is a mean and needn't be a level. Weight in a distant band can pull a mark far out, and the centre too.", "The U lowers the filled states of the shell that it acts on and raises the empty ones, so these figures depend on its size.", "The shares of the highest filled and the lowest empty state are means over any states that are degenerate with them. Those within 0.3 eV can differ, since a flatter band nearby can outweigh that state.", "The rest of the states lies in shells that aren't named, such as most elements' outer s, or in no orbital, as between the atoms. Most metals' empty p shells aren't projected on, so their neighbours' counts and shares take in part of that weight.", "The remaining notes are on the crystal's structure and ground state.", "In our tests on oxides, the gap in r²SCAN with a U missed measured ones by 0.5 eV on average, and was about as often too wide as too narrow.", "r²SCAN+U can choose the wrong magnetic order, or give one to a crystal that really has none."], "caution": "The crystal's structure or ground state is in some doubt; see the notes after the results.", "structure": {"cell": {"a": 5.816, "c": 8.346}, "sites": [["Ni", "4a", 0, 0.251, 0], ["Co", "4c", 0.2453, 0.2453, 0.375], ["Cr", "4b", 0.5, 0.249, 0], ["O", "8d", 0.0134, 0.2574, 0.7544], ["O", "8d", 0.2591, 0.4886, 0.9872]], "relaxed_in": "r²SCAN+U (U = 2.4 eV on Ni, 2.3 eV on Co and 1 eV on Cr)", "starting_structure": "a calculated one from the Open Quantum Materials Database"}, "values": {"filled_shells": {"Ni 3d": {"electrons_per_atom": 8.2, "centre_eV": -3.34, "lower_mark_eV": -6.1, "upper_mark_eV": -1.6}, "Co 3d": {"electrons_per_atom": 6.9, "centre_eV": -5.04, "lower_mark_eV": -7.3, "upper_mark_eV": -1.7}, "Cr 3d": {"electrons_per_atom": 4.1, "centre_eV": -2.67, "lower_mark_eV": -6.2, "upper_mark_eV": -0.7}, "O 2p": {"electrons_per_atom": 5.1, "centre_eV": -4.11, "lower_mark_eV": -6.6, "upper_mark_eV": -1.6}}, "shares_within_0.3_eV_of_the_valence_band_top_percent": {"O 2p": 45, "Cr 3d": 32, "Co 3d": 12, "Ni 3d": 7, "the rest": 3}, "shares_within_0.3_eV_of_the_conduction_band_bottom_percent": {"Co 3d": 71, "O 2p": 19, "Cr 3d": 5, "Ni 3d": 2, "the rest": 2}, "shares_of_the_highest_filled_state_percent": {"O 2p": 46, "Cr 3d": 32, "Co 3d": 11, "Ni 3d": 8, "the rest": 3}, "shares_of_the_lowest_empty_state_percent": {"Co 3d": 79, "O 2p": 16, "Ni 3d": 2, "Cr 3d": 1, "the rest": 2}, "other_spins_edge_below_the_valence_band_top_eV": 1.23, "other_spins_edge_above_the_conduction_band_bottom_eV": 2.67, "top_and_bottom_have_opposite_spins": false}, "ground_state": {"method": "r²SCAN+U", "program": "our DFT code", "energy_above_hull_meV_per_atom": 22, "magnetic_order": "ferrimagnetic"}, "notes_on_the_results": {"notes": ["The remaining notes are on the crystal's structure and ground state.", "The electrons with a U may settle in several states, and this is the lowest that a search found in this cell."]}, "run_times": {"this_property": ["Our DFT code, r²SCAN+U single point with density of states (28 atoms, 100 k-points, 700-point k-mesh for the density of states, spin-polarised): 3.0 min on 16 vCPUs (AMD EPYC)."]}}